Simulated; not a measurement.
{"formula": "FePd15Cu4", "space_group": "P4/mmm", "property": "Bader charges", "method": {"name": "r²SCAN, with Bader's analysis of the density", "program": "our DFT code", "known_error": "In our tests on over 100 crystals, our DFT code's and VASP's mean charges of an element differed by 0.01 e in the median, and by about 0.3 e at most, in perchlorates, where our DFT code's match a calculation with all the electrons."}, "notes": ["Sites are numbered by element in the order of the structure's list, and are given only where an element's atoms differ by 0.05 e or more.", "A Bader charge is not an oxidation state: in a salt it's usually smaller, and in an alloy it also counts how the atoms share the space.", "Our own script averages the atoms' charges, and gives any maximum of the density on a bond between two like atoms of a non-metal or metalloid to those atoms.", "Electrons between the atoms, as in an electride, count as an atom's unless the density has a maximum there.", "The remaining notes are on the crystal's structure and ground state.", "r²SCAN puts the magnetic metals Cr, Fe and Co too low in energy beside many of their compounds, so one that has been made can seem unstable, most of all where that element is among its competing phases.", "r²SCAN can give a metal moments that are too large, or that the real one lacks, and can choose the wrong order."], "values": {"mean_charges_e": {"Fe": 0.87, "Pd": -0.14, "Cu": 0.31}, "charges_of_unlike_sites_e": {"Pd1": -0.25, "Pd2": -0.1, "Pd3": -0.12, "Pd4": -0.1, "Pd5": -0.19, "Pd6": -0.11}, "mean_basin_volumes_Å3": {"Fe": 10.5, "Pd": 15.2, "Cu": 11.2}}, "structure": {"cell": {"a": 3.852, "c": 19.124}, "sites": [["Fe", "1a", 0, 0, 0], ["Pd", "1c", 0.5, 0.5, 0], ["Pd", "2e", 0, 0.5, 0.5], ["Pd", "2h", 0.5, 0.5, 0.2003], ["Pd", "2h", 0.5, 0.5, 0.4006], ["Pd", "4i", 0, 0.5, 0.0997], ["Pd", "4i", 0, 0.5, 0.3007], ["Cu", "2g", 0, 0, 0.201], ["Cu", "2g", 0, 0, 0.4001]], "relaxed_in": "r²SCAN", "starting_structure": "a calculated one from the Alexandria database"}, "ground_state": {"method": "r²SCAN", "program": "our DFT code", "energy_above_hull_meV_per_atom": 16, "magnetic_order": "antiferromagnetic"}, "run_times": {"this_property": ["Our DFT code, r²SCAN single point with Bader charges (40 atoms, 392 k-points, spin-polarised): 4.8 min on 16 vCPUs (AMD EPYC)."]}}